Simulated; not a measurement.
{"formula": "La2CuFeO6", "space_group": "R-3", "property": "relaxed structure and formation energy", "method": {"name": "r²SCAN+U (U = 3 eV on Cu and 2.5 eV on Fe)", "program": "dft", "known_error": "On oxides, oxysalts and halides of mono- and divalent Cu in our tests, each left out of the fit of its elements' energies, it missed measured formation enthalpies by 0.02 eV per atom on average. Its competing phases and elements may have used one too. Put on one zero, their energies agreed within 0.13 meV per atom in nine of ten, but about one magnetic run in fifty ended in another state."}, "notes": ["A learned potential took the relaxation's first steps, and DFT finished it. No distortion of lower symmetry was looked for, except any that an order of spins or orbitals brings, so the crystal may be unstable against one.", "The hull is built from a list of measured and predicted phases of these elements, in the same method. Most of those were relaxed by a learned potential and then loosely by DFT, which in a few left the potential's cell as it was.", "The energies of the metals with a U, and of O₂, F₂ and Cl₂, each have a shift that is fitted to measured formation enthalpies.", "The formation energy is relative to double hcp La, Cu's fitted energy, Fe's fitted energy and O₂'s fitted energy.", "In our tests on ten oxides and oxychlorides of divalent Cu, the gap in r²SCAN with a U missed measured ones by 0.4 eV on average, and was from 1.0 too narrow to 0.4 too wide.", "r²SCAN+U can choose the wrong magnetic order, or give one to a crystal that really has none.", "Where Cu is beyond divalent, the gap and the moments can be false: r²SCAN with a U gave both to LaCuO₃, whose films are paramagnetic metals (Wang et al., arXiv:2504.07369, 2025)."], "values": {"formation_energy_eV_per_atom": -2.569, "energy_above_hull_meV_per_atom": 0, "band_gap_eV": 0.56, "gap_is_direct": false, "least_direct_gap_eV": 0.91, "density_g_per_cm3": 6.94, "volume_Å3_per_atom": 11.81, "magnetic_order": "ferrimagnetic", "kind_of_order_is_decided_in_this_method": true, "net_moment_μB_per_formula_unit": 3.0, "dimensions_of_bonding": 3, "is_polar": false, "nearest_neighbours_Å": {"Fe–O": 1.97, "Cu–O": 1.99, "La–O": 2.43}, "neighbours": {"La": "9 O (3 at 2.43 and 6 at 2.76 Å) [3 more O at 3.11 Å]", "Cu": "6 O at 1.99 Å [CuO₆ octahedron]", "Fe": "6 O at 1.97 Å [FeO₆ octahedron]", "O": "1 Fe at 1.97 Å, 1 Cu at 1.99 Å (Fe–O–Cu 160°) and 3 La (1 at 2.43 and 2 at 2.76 Å)"}, "shortest_distances_of_other_pairs_Å": {"La–Cu": 3.32, "La–Fe": 3.33, "La–La": 3.89, "Cu–Fe": 3.89}, "lowest_mixture_of_other_formulas": [{"formula": "LaFeO3", "space_group": "Pnma", "share_of_atoms": 0.5, "formation_energy_eV_per_atom": -2.848, "structure_is_from": "the Materials Project"}, {"formula": "LaCu2O4", "space_group": "C2/c", "share_of_atoms": 0.35, "formation_energy_eV_per_atom": -1.874, "structure_is_from": "the Materials Project"}, {"formula": "La2O2(O2)", "space_group": "C2/m", "share_of_atoms": 0.15, "formation_energy_eV_per_atom": -3.24, "structure_is_by_analogy": true}], "energy_above_that_mixture_meV_per_atom": -4}, "structure": {"cell": {"a": 5.545, "c": 13.3}, "sites": [["La", "6c", 0, 0, 0.2496], ["Cu", "3a", 0, 0, 0], ["Fe", "3b", 0, 0, 0.5], ["O", "18f", 0.0024, 0.4397, 0.2497]], "relaxed_in": "r²SCAN+U (U = 3 eV on Cu and 2.5 eV on Fe)", "before_relaxation": {"source": "a calculated one, made by putting other elements into a structure from the Materials Project or the Crystallography Open Database and relaxing it with the learned potential PET-OMat", "space_group": "R-3", "cell": {"a": 5.611, "c": 13.343}, "sites": [["La", "6c", 0, 0, 0.249], ["Cu", "3a", 0, 0, 0], ["Fe", "3b", 0, 0, 0.5], ["O", "18f", 0.0026, 0.4322, 0.2496]]}}, "notes_on_the_results": {"notes": ["Another structure of this formula, one built by analogy with a form of Pr₂CuFeO₆, in space group P2_1/c, lies 2 meV per atom below the crystal, which counts as a tie, and has nearly the same volume.", "Occupations of the d shells' natural orbitals, out of 1 for each spin, with U = 3 eV on Cu and 2.5 eV on Fe: Cu, majority 1.00 × 2, 0.99 × 3 and minority 1.00 × 3, 0.59 × 2; Fe, majority 1.00 × 3, 0.95 × 2 and minority 0.30 × 2, 0.11 × 3.", "The band gap is indirect, from the zone-boundary point k = (0.5, 0, 0.5) to a point near k = (0, 0.4, 0.8). Both edges of the gap belong to the majority spin. The least direct gap within one spin lies at the zone-boundary point k = (0.5, 0, 0.5). Here k is in the reciprocal axes of the conventional cell."]}, "run_times": {"relaxation_and_ground_state": ["r²SCAN+U single point, 3 runs (10 atoms): from 13 s (162 k-points, light settings) to 84 s (80 k-points, spin-polarised) on 4 vCPUs, summing to 2.1 min.", "r²SCAN+U relaxation (10 atoms, 162 k-points, spin-polarised, 5 steps): 13 s on 4 vCPUs (AMD EPYC).", "r²SCAN+U relaxation, 5 runs (spin-polarised): from 19 s (20 atoms, 168 k-points, 2 steps) to 2.6 min (40 atoms, 48 k-points, 11 steps) on 16 vCPUs, summing to 7.1 min.", "r²SCAN+U single point, 10 runs (spin-polarised): from 9 s (10 atoms, 400 k-points) to 47 s (40 atoms, 64 k-points, light settings) on 16 vCPUs, summing to 3.6 min.", "r²SCAN+U single point, 7 runs (spin-polarised): from 8 s (10 atoms, 98 k-points) to 8.4 min (40 atoms, 64 k-points, light settings) on 4 vCPUs, summing to 12 min.", "r²SCAN+U single point (40 atoms, 84 k-points, spin-polarised): 5 s on one H100 GPU.", "r²SCAN+U single point with band energies (10 atoms, 7×7×7 k-mesh, bands at 174 k-points, spin-polarised): 9 s on 16 vCPUs (AMD EPYC).", "r²SCAN+U single point with band energies (10 atoms, 7×7×7 k-mesh, bands at 26 k-points, spin-polarised): 32 s on 4 vCPUs (Intel Xeon Platinum 8259CL).", "Together these used 3.9 vCPU-hours and 5 s of an H100."]}}